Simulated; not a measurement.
{"formula": "Rh3PdGa2", "space_group": "Pmc2_1", "property": "electric field gradients and quadrupole couplings", "method": {"name": "r²SCAN", "program": "our DFT code", "known_error": "In our tests on 74 crystals, 83 quadrupole couplings of various elements lay typically 10% from the measured ones, and within 25% four times in five, though small ones can be far off."}, "notes": ["The gradients are for atoms at rest. Vzz is the tensor's principal value of largest size. A coupling is the size of eQVzz/h, for the isotope's tabulated quadrupole moment Q (Stone, IAEA, INDC(NDS)-0833, 2021). A site's number counts its element's sites in the structure's order.", "The gradient at Pd is what is left of large parts that cancel. In our repeats of gradients over 0.3 × 10²¹ V/m² that passed our other checks, our DFT code's and VASP's sizes differed by over a quarter at 3 of 36 sites of Pd and 12 of 55 of Pt."], "caution": "Some of these results are doubtful; see the notes after them.", "structure": {"cell": {"a": 4.125, "b": 7.654, "c": 5.293}, "sites": [["Rh", "2a", 0, 0.0286, 0], ["Rh", "2a", 0, 0.3183, 0.3558], ["Rh", "2b", 0.5, 0.18, 0.7046], ["Pd", "2b", 0.5, 0.4687, 0.0643], ["Ga", "2a", 0, 0.3456, 0.8356], ["Ga", "2b", 0.5, 0.1472, 0.2278]], "relaxed_in": "r²SCAN", "starting_structure": "a calculated one from the Alexandria database"}, "values": {"sites": {"Rh1": {"Vzz_1e21_V_per_m2": -1.62, "asymmetry": 0.73}, "Rh2": {"Vzz_1e21_V_per_m2": -4.59, "asymmetry": 0.51}, "Rh3": {"Vzz_1e21_V_per_m2": 2.6, "asymmetry": 0.37}, "Pd": {"Vzz_1e21_V_per_m2": -3.6, "asymmetry": 0.2, "isotope": "105Pd", "quadrupole_coupling_size_MHz": 57.4, "highest_NQR_line_MHz": 17.1}, "Ga1": {"Vzz_1e21_V_per_m2": 3.0, "asymmetry": 0.16, "Vzz_axis": "at 86° to its shortest bond (to Rh)", "isotope": "69Ga", "quadrupole_coupling_size_MHz": 12.4, "highest_NQR_line_MHz": 6.22}, "Ga2": {"Vzz_1e21_V_per_m2": 4.94, "asymmetry": 0.05, "Vzz_axis": "at 59° to its shortest bond (to Rh)", "isotope": "69Ga", "quadrupole_coupling_size_MHz": 20.4, "highest_NQR_line_MHz": 10.2}}}, "ground_state": {"method": "r²SCAN", "program": "our DFT code", "energy_above_hull_meV_per_atom": 10, "magnetic_order": "none"}, "notes_on_the_results": {"notes": ["By Löwdin's projections, Ga1's p orbital along the axis of Vzz holds 0.69 electrons, and the two across it 0.75 each on average; Ga2's p orbital along the axis of Vzz holds 0.68 electrons, and the two across it 0.76 each on average. These counts move charge from anions to cations, so they compare only between sites with like neighbours, and to about 0.03 electron. In our tests an imbalance of under 0.2 electron followed the gradient poorly.", "At Rh1, Rh2, Rh3 and Pd, a coarser mesh of k-points may change the gradient by up to a quarter, or by 0.04 × 10²¹ V/m² where it is small."]}, "run_times": {"this_property": ["Our DFT code, r²SCAN single point with electric field gradients (12 atoms, 1,056 k-points): 30 s on 16 vCPUs (AMD EPYC).", "Our DFT code, r²SCAN single point with electric field gradients (12 atoms, 504 k-points): 69 s on 4 vCPUs (AMD EPYC).", "Our DFT code, r²SCAN single point (12 atoms, 504 k-points): 89 s on 4 vCPUs (AMD EPYC).", "Together these used 19 vCPU-minutes."]}}